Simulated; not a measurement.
{"material": "amorphous SiO₂/largely crystalline HfO₂ with an oxide layer of 75% In and 25% Ti", "family": "dipole layers between amorphous silica and largely crystalline hafnia", "design": {"dopant": "In", "codopant": "Ti", "share": 25}, "added_cations_1e14_per_cm2": {"In": 5.44, "Ti": 1.81}, "method": "Learned potentials made this structure. NEP89 quenched the two films, and PET-MAD relaxed them, and then, with every mass set to 25 u, melted the middle of the stack at 5000 K, held it at 3200 K for 4.5 ps, cooled it to 1400 K in 9 ps and then to 100 K, and relaxed it. r²SCAN at 500 eV (PAW, Γ point, dipole correction) then relaxed it for up to 12 steps, towards 0.12 eV/Å. Atoms tagged 0 stayed where the potentials put them, and those tagged 2 moved as one body. The undoped stacks' and crystalline oxides' values were calculated beforehand in the DFT code, with the same PAW files. A threshold shift is the vacuum step of a blank, which is the same stack with a layer of HfO₂, less this stack's.", "check_against_measurements": "This method missed its check: for six elements, differences between mean shifts were 0.32 V off, where 0.25 was allowed and predicting no change gives 0.44. That supports a large change's direction, and not its size. The other quantities are unchecked. No measured shift was compared for In. Measured with Ti alone, in other stacks: about +0.25 V for 1 nm of its oxide (Maeng et al., Applied Physics Letters 96, 082905, 2010).", "limits": "There is no silicon channel, gate metal or fixed charge, and the layer was put at the interface by hand. The potentials have no explicit long-range electrostatics. PET-MAD's energies favour large dipoles more than r²SCAN's do, so it probably exaggerates differences between layers. The slab's free faces can set its gap. The melt's height is fixed by an assumed volume for each oxide, which the added thickness mostly repeats.", "note": "This is one small glass. Its step scatters from glass to glass by 0.6 to 1.2 V, depending on the layer, so only the mean of many is a prediction. A state's shares are as the DFT code divides it among the atoms, and another division would give other shares.", "zero_of_the_shifts": "The blank only adds HfO₂ to HfO₂, which should shift nothing, yet its vacuum step lies 0.26 ± 0.05 V from that of the stack with no layer, for an unknown cause. So the zero of these shifts is unsure by about that much, and those from the blank were mostly more negative than the measured ones. This layer's mean shift is negative from the blank and positive from the stack with no layer, so the calculation doesn't show which way it moves a threshold.", "threshold_shift_of_all_cells_V": {"mean": -0.043, "standard_error": 0.065, "cells": 127, "mean_from_the_stack_with_no_layer": 0.22}, "r2SCAN": {"vacuum_step_hafnia_less_silica_eV": -2.154, "slab_gap_eV": 3.194, "highest_filled_state_shares": {"O": 0.96, "Si": 0.01, "Hf": 0.01, "In": 0.03, "Ti": 0.0}, "lowest_empty_state_shares": {"O": 0.51, "Si": 0.04, "Hf": 0.04, "In": 0.29, "Ti": 0.11}, "threshold_shift_V": 0.693, "largest_force_left_eV_per_angstrom": 0.116, "dopants": {"In": {"effective_coordination_number": 4.38, "oxygen_bond_angstrom": 2.095, "share_of_its_oxygens_on_Si": 0.57, "share_of_its_oxygens_on_Hf": 0.39}, "Ti": {"effective_coordination_number": 4.34, "oxygen_bond_angstrom": 1.874, "share_of_its_oxygens_on_Si": 0.5, "share_of_its_oxygens_on_Hf": 0.12}}, "Si_O_Si_bridges": 40, "oxygens_on_one_Si": 16, "O_O_bonds": 0}, "structure_from_the_learned_potentials": {"cell_angstrom": [10.5, 10.5, 29.0], "elements": "O Si O O O O O O O O O O O Si Si Si O O Si Si O O O O Si Si O Si Si O Si O Si O O O O Si O Si Si O O O Si O O O O O Si O O O O O O O Si O Si O Si O O Si Si Si Si O O O Hf O O Hf Hf O O O O O O O O O O O O Hf O O O Hf O Hf O O O O O O Hf O Hf O O Hf Hf Hf O O Hf O O O Hf Hf O O O O Hf O Hf Hf O Hf O Hf O Hf O O Hf Hf O O O Hf O O O Hf O In O O In In O O Ti O In O Ti O O In O In O O O", "tags": "011001110001000011001101111100011001001110000010100101100001111000110011111211222221112122211112112122211122112122221122112121221122211222111212111111111111111111111", "positions_angstrom": [[9.02, 7.674, 6.149], [8.655, 7.421, 12.029], [2.038, 0.982, 12.721], [6.569, 7.898, 8.758], [5.704, 0.952, 7.8], [7.164, 8.197, 16.291], [7.839, 6.035, 12.062], [2.744, 1.869, 9.44], [7.184, 9.766, 6.211], [5.627, 4.313, 5.583], [6.888, 3.154, 7.467], [0.642, 2.514, 10.724], [9.786, 10.264, 6.108], [10.114, 6.482, 6.487], [3.222, 9.884, 6.429], [6.782, 3.162, 5.839], [6.364, 3.91, 12.03], [4.761, 1.253, 16.552], [4.653, 4.762, 6.848], [9.652, 3.538, 6.123], [0.675, 6.64, 10.584], [10.198, 10.446, 12.162], [3.261, 10.345, 7.981], [5.914, 2.508, 9.896], [6.277, 5.541, 11.944], [2.028, 6.165, 9.821], [1.748, 10.119, 10.361], [0.226, 3.306, 14.328], [9.175, 4.836, 8.745], [6.327, 1.685, 5.348], [5.993, 0.391, 6.276], [7.199, 10.089, 10.23], [8.117, 9.548, 16.298], [0.166, 2.249, 5.982], [3.303, 5.57, 6.424], [9.914, 3.303, 12.882], [5.41, 5.811, 7.814], [2.508, 6.942, 6.841], [4.139, 2.074, 13.887], [6.693, 2.49, 11.348], [7.752, 8.822, 9.451], [2.224, 7.022, 8.433], [3.272, 8.268, 6.348], [9.987, 6.098, 8.079], [8.67, 9.215, 6.639], [1.891, 0.118, 5.807], [8.685, 7.971, 10.512], [4.352, 3.371, 7.685], [6.533, 1.258, 12.473], [10.084, 5.055, 5.676], [0.534, 0.724, 6.511], [9.6, 4.414, 10.257], [1.067, 7.062, 6.129], [1.816, 3.269, 14.009], [5.714, 6.011, 10.482], [8.748, 9.251, 8.261], [8.274, 3.358, 5.267], [9.363, 3.619, 7.706], [5.638, 2.512, 8.273], [3.02, 3.199, 11.683], [2.811, 2.372, 13.073], [5.472, 6.206, 13.17], [9.751, 3.157, 11.262], [4.597, 10.316, 5.708], [0.81, 0.624, 8.14], [6.348, 6.304, 9.014], [2.137, 3.078, 10.321], [1.269, 10.309, 11.913], [2.168, 0.381, 9.03], [7.698, 5.417, 9.009], [7.816, 8.569, 12.909], [2.111, 4.531, 9.572], [0.321, 7.486, 18.577], [7.123, 0.293, 15.872], [7.037, 8.954, 20.062], [1.864, 0.877, 23.3], [1.726, 10.289, 19.533], [8.761, 7.076, 19.04], [3.613, 7.276, 23.732], [3.613, 10.083, 23.673], [7.112, 10.085, 23.68], [7.115, 2.026, 23.731], [3.614, 4.833, 23.678], [3.583, 0.966, 19.35], [7.221, 3.874, 20.121], [0.205, 5.991, 19.925], [8.854, 4.88, 21.724], [5.319, 9.059, 18.068], [8.863, 7.601, 21.916], [8.863, 0.879, 23.303], [5.362, 10.128, 21.719], [9.486, 9.554, 15.466], [8.749, 1.529, 17.944], [5.269, 10.201, 19.672], [0.092, 9.001, 20.028], [1.864, 6.128, 23.305], [10.462, 7.103, 16.75], [2.269, 6.408, 18.626], [8.853, 10.129, 21.718], [3.651, 3.955, 20.065], [7.112, 4.836, 23.686], [5.363, 4.88, 21.723], [5.365, 0.878, 23.304], [1.548, 1.026, 17.567], [5.526, 4.688, 19.449], [6.764, 0.981, 19.294], [3.614, 2.024, 23.73], [0.114, 3.464, 22.204], [0.038, 2.458, 18.189], [1.809, 4.751, 19.615], [1.861, 4.875, 21.722], [1.832, 8.921, 18.09], [3.616, 8.714, 22.201], [1.864, 2.349, 21.913], [5.364, 7.601, 21.919], [1.861, 10.124, 21.717], [3.622, 7.822, 18.147], [8.869, 5.087, 19.534], [0.112, 10.083, 23.67], [0.115, 7.276, 23.73], [0.031, 0.974, 19.661], [1.942, 6.876, 14.02], [0.114, 8.713, 22.2], [5.224, 3.206, 18.105], [7.114, 3.469, 22.207], [8.652, 0.08, 19.542], [7.115, 7.277, 23.733], [3.614, 3.465, 22.204], [0.097, 3.525, 20.013], [6.728, 1.875, 17.243], [0.116, 2.024, 23.729], [8.862, 6.13, 23.308], [5.366, 2.351, 21.918], [5.122, 6.647, 19.009], [6.959, 7.628, 18.325], [5.365, 6.129, 23.308], [8.864, 2.353, 21.916], [0.113, 4.834, 23.675], [3.725, 7.489, 16.203], [3.48, 2.167, 17.788], [1.922, 3.508, 17.983], [1.864, 7.598, 21.915], [10.431, 2.101, 15.416], [7.113, 8.718, 22.204], [10.11, 7.256, 12.759], [0.666, 0.211, 15.727], [2.276, 9.645, 15.212], [7.219, 3.197, 16.018], [6.542, 7.522, 14.305], [5.316, 0.571, 14.481], [2.991, 6.598, 11.093], [9.512, 4.211, 17.845], [1.583, 7.202, 12.145], [7.129, 5.516, 18.124], [10.322, 6.743, 14.782], [8.459, 9.423, 17.916], [3.166, 8.25, 14.665], [8.195, 6.33, 14.862], [4.921, 9.027, 14.216], [8.347, 4.836, 16.202], [10.28, 4.64, 15.107], [8.182, 10.496, 11.947], [1.938, 8.945, 12.521], [8.354, 2.284, 11.068], [3.533, 8.967, 20.066]]}, "structure_after_r2SCAN": {"cell_angstrom": [10.5, 10.5, 29.0], "elements": "O Si O O O O O O O O O O O Si Si Si O O Si Si O O O O Si Si O Si Si O Si O Si O O O O Si O Si Si O O O Si O O O O O Si O O O O O O O Si O Si O Si O O Si Si Si Si O O O Hf O O Hf Hf O O O O O O O O O O O O Hf O O O Hf O Hf O O O O O O Hf O Hf O O Hf Hf Hf O O Hf O O O Hf Hf O O O O Hf O Hf Hf O Hf O Hf O Hf O O Hf Hf O O O Hf O O O Hf O In O O In In O O Ti O In O Ti O O In O In O O O", "tags": "011001110001000011001101111100011001001110000010100101100001111000110011111211222221112122211112112122211122112122221122112121221122211222111212111111111111111111111", "positions_angstrom": [[9.02, 7.674, 6.149], [8.573, 7.478, 11.96], [2.046, 1.059, 12.629], [6.569, 7.898, 8.758], [5.704, 0.952, 7.8], [6.896, 8.477, 16.02], [7.789, 6.079, 11.972], [2.747, 1.861, 9.476], [7.184, 9.766, 6.211], [5.627, 4.313, 5.583], [6.888, 3.154, 7.467], [0.548, 2.449, 10.587], [9.786, 10.264, 6.108], [10.114, 6.482, 6.487], [3.222, 9.884, 6.429], [6.782, 3.162, 5.839], [6.385, 3.924, 12.011], [4.487, 1.468, 16.318], [4.653, 4.762, 6.848], [9.652, 3.538, 6.123], [0.614, 6.601, 10.532], [10.216, 10.481, 12.19], [3.261, 10.345, 7.981], [5.864, 2.53, 9.892], [6.24, 5.544, 11.901], [1.965, 6.129, 9.765], [1.729, 10.094, 10.34], [0.086, 3.427, 14.256], [9.175, 4.836, 8.745], [6.327, 1.685, 5.348], [5.993, 0.391, 6.276], [7.161, 10.13, 10.186], [7.873, 9.809, 16.023], [0.166, 2.249, 5.982], [3.303, 5.57, 6.424], [9.88, 3.289, 12.785], [5.41, 5.811, 7.814], [2.508, 6.942, 6.841], [4.115, 2.313, 13.663], [6.659, 2.505, 11.318], [7.721, 8.856, 9.419], [2.224, 7.022, 8.433], [3.272, 8.268, 6.348], [9.987, 6.098, 8.079], [8.67, 9.215, 6.639], [1.891, 0.118, 5.807], [8.674, 8.02, 10.456], [4.352, 3.371, 7.685], [6.491, 1.27, 12.413], [10.084, 5.055, 5.676], [0.534, 0.724, 6.511], [9.579, 4.426, 10.258], [1.067, 7.062, 6.129], [1.695, 3.253, 14.064], [5.661, 5.991, 10.446], [8.748, 9.251, 8.261], [8.274, 3.358, 5.267], [9.363, 3.619, 7.706], [5.638, 2.512, 8.273], [2.764, 3.395, 11.646], [2.697, 2.508, 13.002], [5.4, 6.191, 13.105], [9.703, 3.124, 11.182], [4.597, 10.316, 5.708], [0.81, 0.624, 8.14], [6.348, 6.304, 9.014], [2.026, 3.089, 10.235], [1.281, 10.345, 11.885], [2.168, 0.381, 9.03], [7.698, 5.417, 9.009], [7.706, 8.647, 12.774], [1.997, 4.513, 9.441], [-0.003, 7.81, 18.353], [6.881, 0.554, 15.621], [6.708, 9.278, 19.738], [1.526, 1.236, 22.966], [1.437, 10.631, 19.201], [8.418, 7.372, 18.784], [3.275, 7.635, 23.397], [3.275, 10.442, 23.338], [6.774, 10.444, 23.346], [6.777, 2.385, 23.396], [3.276, 5.192, 23.343], [3.291, 1.302, 19.051], [6.882, 4.192, 19.793], [-0.128, 6.281, 19.627], [8.516, 5.239, 21.39], [5.005, 9.354, 17.745], [8.524, 7.96, 21.582], [8.525, 1.238, 22.968], [5.024, 10.487, 21.384], [9.222, 9.817, 15.159], [8.416, 1.836, 17.649], [4.955, 10.518, 19.331], [-0.245, 9.36, 19.725], [1.526, 6.486, 22.97], [10.176, 7.39, 16.542], [1.953, 6.733, 18.368], [8.515, 10.487, 21.384], [3.32, 4.269, 19.734], [6.774, 5.194, 23.351], [5.025, 5.238, 21.389], [5.027, 1.237, 22.969], [1.321, 1.292, 17.294], [5.193, 5.004, 19.117], [6.448, 1.297, 18.993], [3.275, 2.383, 23.396], [-0.224, 3.823, 21.87], [-0.271, 2.745, 17.793], [1.471, 5.045, 19.273], [1.523, 5.234, 21.387], [1.504, 9.227, 17.788], [3.278, 9.072, 21.867], [1.526, 2.708, 21.578], [5.026, 7.96, 21.584], [1.523, 10.483, 21.383], [3.303, 8.121, 17.843], [8.544, 5.375, 19.202], [-0.227, 10.442, 23.335], [-0.224, 7.635, 23.396], [-0.264, 1.301, 19.296], [1.829, 6.925, 13.903], [-0.224, 9.072, 21.866], [4.918, 3.519, 17.775], [6.776, 3.828, 21.873], [8.359, 0.408, 19.224], [6.777, 7.636, 23.398], [3.276, 3.823, 21.87], [-0.242, 3.838, 19.669], [6.414, 2.17, 16.958], [-0.223, 2.383, 23.395], [8.524, 6.489, 22.973], [5.028, 2.71, 21.584], [4.801, 6.961, 18.714], [6.636, 7.918, 18.03], [5.027, 6.488, 22.974], [8.526, 2.711, 21.582], [-0.226, 5.193, 23.341], [3.532, 7.684, 15.944], [3.186, 2.468, 17.459], [1.605, 3.811, 17.642], [1.526, 7.957, 21.58], [10.179, 2.306, 15.395], [6.775, 9.077, 21.87], [10.049, 7.385, 12.639], [0.438, 0.368, 15.538], [2.057, 9.823, 15.033], [6.887, 3.438, 15.664], [6.317, 7.701, 14.099], [5.186, 0.732, 14.232], [2.928, 6.567, 11.037], [9.182, 4.493, 17.516], [1.537, 7.216, 12.053], [6.796, 5.814, 17.801], [10.204, 6.892, 14.631], [8.228, 9.708, 17.627], [2.97, 8.471, 14.41], [8.05, 6.611, 14.652], [4.717, 9.197, 13.954], [8.036, 5.046, 15.866], [10.107, 4.81, 14.893], [8.192, 10.535, 11.873], [1.976, 8.98, 12.491], [8.312, 2.256, 11.008], [3.21, 9.3, 19.738]]}, "run_times": ["melt and quench of 2 cells with the learned potential PET-MAD, 64 runs (165 atoms): 2,012 to 5,506 s each on 4 vCPUs (AMD EPYC, Intel Xeon).", "r²SCAN relaxation, 127 runs (165 atoms): 102 to 1,129 s each on 16 vCPUs (AMD EPYC, Intel Xeon).", "HSE06 single point, 4 runs (165 atoms): 474 to 1,427 s each on 16 vCPUs (AMD EPYC, Intel Xeon)."]}